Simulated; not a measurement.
{"subject": "Diffusion of one Fe adatom at a close-packed step of Ag(100)", "series": ["Adatoms at a close-packed step of Ag(100), in which the adatom changes", "Fe adatoms at a close-packed step of metals' fcc (100) faces, in which the substrate's metal changes"], "substrate": "The cell has Ag₈₀ and one adatom, in 11.53 × 13.21 Å at 84°, and is 24.0 Å high. It was cut from the fcc crystal (a = 4.077 Å in r²SCAN+rVV10), with close-packed rows along x, and its lowest 40 atoms are held. The slab is the vicinal (9 1 1) face, whose straight steps have no kinks and lie only four or five rows apart. The clean slab was relaxed in each semilocal method, also from one random shake, which found nothing lower by over 0.02 eV. No other reconstruction was tried, whatever the real face does.", "method": {"r²SCAN+rVV10": "Plane-wave PAW in the DFT code, with a cutoff of 510 eV (the middle of a smooth one), 3 × 3 k-points centred on Γ, Gaussian smearing of 0.15 eV extrapolated to zero, and a dipole correction. Spin is collinear, with a free moment. Each site and saddle is converged to 0.03 eV/Å on DFT's own forces, and each saddle's DFT curvature along its path is negative or nearly zero, unless a doubt says otherwise. Forces had an SCF tolerance of 1e-6 eV an atom, which is looser than the default. Each energy had the default, and the program's search for lower electronic states.", "PBEsol": "Converged in the same way at its own lattice constant (-0.6%), with a cutoff of 420 eV. Its points began at r²SCAN+rVV10's, and it had no search of its own for other sites or paths.", "RPBE": "Converged in the same way at its own lattice constant (+3.3%), with a cutoff of 420 eV. Its points began at r²SCAN+rVV10's, and it had no search of its own for other sites or paths.", "search": "The learned potential PET-OMat-S v1.0.0, corrected to this case's 32 r²SCAN+rVV10 points, proposed the structures. From 19 unlike places it found 4 sites and traced 6 paths between sites, and 1 exchange with one surface atom, of which DFT followed the lowest if it came within about 0.6 eV of the hops. Every energy here is DFT's, but which sites a saddle joins, and the stability of each point in other directions, rest on that corrected potential.", "left_out": "The energies have no zero-point or thermal part, and no spin–orbit coupling. The cell is neutral, and the surface has no defects but those named."}, "known_errors": ["Against 5 measured barriers along steps, r²SCAN+rVV10's median error is 35% (0.27 eV), and against 10 measured Ehrlich–Schwoebel barriers it is 0.15 eV (120% of their mean size), with 0.68 eV the worst. PBEsol's are 39% and 136%, and RPBE's 30% and 98%. Always guessing the median measured value would err by 18% and 0.05 eV (44%), so both miss our marks. It was noticed afterwards that one measured descent probably counts from a trap at the step's brink. Counted so, r²SCAN+rVV10's median error falls to 0.10 eV (85%), which still misses. Real steps have kinks, at which descent can be easier. On flat faces, mostly of metals, r²SCAN+rVV10's barriers have a median error of 26% against 87 measurements, which misses our mark of 20%.", "Against 26 measured adsorption energies of metal atoms, nearly all on metals, r²SCAN+rVV10's median error is 26% (0.53 eV; always guessing the measured median gives 15%), and it binds too strongly in 21. That misses our mark of 10%.", "A harder search from other starts, begun on another potential, was made for 7 random cases of this sort (1 slower one had not ended, and may do worse). It changed none of 27 barriers by over 0.03 eV, and 1 more had a value in only one of the searches. Rearranged structures are only met by chance, and it met one over 0.1 eV below the usual search's lowest in none of those cases.", "In 4 random cases at steps, one more layer with a finer k-mesh and more vacuum changed barriers by a mean of 0.02 eV (4% of their mean size) and at most 0.05 eV, and adsorption energies by a mean of 0.01 eV (1% or less of their mean size) and at most 0.01 eV. It changed one case's Ehrlich–Schwoebel barriers by more, from +0.09 to -0.06 eV by a hop, and from -0.07 to -0.16 by exchange. Wider terraces weren't tried. "], "meanings": "An adsorption energy is from the clean slab and the free atom, and is negative where the atom binds. The terrace's hop runs along the step, between the first and second rows behind the edge's own. A barrier for descending counts from the lowest site at the brink, or from the terrace's if the brink has none. An Ehrlich–Schwoebel barrier is the descent's saddle less that of the terrace's hop. In an exchange the adatom takes the place of an atom of the edge, and pushes it out to the step's foot. Exchange on the terrace and along the foot isn't covered, though on some (100) faces it is the terrace's easier move.", "doubts": ["Some of these results are doubtful; see the notes after them."], "energies_eV": {"barrier for hopping on the terrace": {"r²SCAN+rVV10": 0.591, "PBEsol": 0.746, "RPBE": 0.528}, "barrier for hopping along the step's foot": {"r²SCAN+rVV10": 0.375, "PBEsol": 0.457, "RPBE": 0.327}, "barrier for descending by a hop": {"r²SCAN+rVV10": 0.842, "PBEsol": 0.986, "RPBE": 0.672}, "Ehrlich–Schwoebel barrier, by a hop": {"r²SCAN+rVV10": 0.324, "PBEsol": 0.335, "RPBE": 0.19}, "barrier for descending by exchange": {"r²SCAN+rVV10": 0.289, "PBEsol": 0.306, "RPBE": 0.167}, "Ehrlich–Schwoebel barrier, by exchange": {"r²SCAN+rVV10": -0.23, "PBEsol": -0.344, "RPBE": -0.315}, "energy at the step's foot, from the terrace": {"r²SCAN+rVV10": -0.388, "PBEsol": -0.381, "RPBE": -0.285}, "adsorption energy at the step's foot": {"r²SCAN+rVV10": -3.035, "PBEsol": -3.389, "RPBE": -2.261}}, "not_found": ["The adsorption energy in the rearranged structure isn't given in r²SCAN+rVV10, as a structure that it uses has a whole endless row of the surface slid along, which only so small a cell allows."], "agreement_between_methods": ["The barrier for hopping along the step's foot spans 0.130 eV among these 3 methods, or 34% of their mean size.", "The adsorption energy at the step's foot spans 1.128 eV among these 3 methods, or 39% of their mean size.", "Of descent by a hop and descent by exchange, descent by exchange is lower in r²SCAN+rVV10, PBEsol and RPBE.", "They agree on the sign of each energy that more than one of them gives."], "rates_per_second": {"about": "At 25, 100, 250 and 400 °C, for crossing one copy of that saddle from the site that its barrier counts from, by transition-state theory with no tunnelling or recrossing. Every method takes r²SCAN+rVV10's prefactors, which treat the adatom alone, on a held slab, as a quantum harmonic oscillator. The prefactors haven't been checked against measurements, and an error of 0.1 eV in a barrier changes a rate 49-fold at 25 °C and 5.6-fold at 400 °C.", "hopping on the terrace": {"prefactor": "3.9e12, 3.9e12, 3.9e12, 3.8e12 (from vibrations of 3.8, 4.0 and 4.5 THz at the site, and 3.5 and 5.0 THz across the saddle)", "r²SCAN+rVV10": "4.0e2, 4.0e4, 7.8e6, 1.4e8", "PBEsol": "9.5e-1, 3.3e2, 2.5e5, 1.0e7", "RPBE": "4.6e3, 2.9e5, 3.2e7, 4.3e8", "fastest_over_slowest": "4.8e3, 8.8e2, 1.3e2, 43"}, "hopping along the step's foot": {"prefactor": "3.3e12, 3.2e12, 3.2e12, 3.2e12 (from vibrations of 3.2, 3.9 and 4.8 THz at the site, and 3.4 and 5.4 THz across the saddle)", "r²SCAN+rVV10": "1.5e6, 2.8e7, 7.9e8, 5.0e9", "PBEsol": "6.1e4, 2.2e6, 1.3e8, 1.2e9", "RPBE": "9.7e6, 1.2e8, 2.3e9, 1.2e10", "fastest_over_slowest": "1.6e2, 57, 18, 9.4"}, "descending by a hop": {"prefactor": "4.5e12, 4.5e12, 4.4e12, 4.4e12 (from vibrations of 3.8, 4.1 and 4.5 THz at the site, and 3.3 and 4.8 THz across the saddle)", "r²SCAN+rVV10": "2.6e-2, 1.9e1, 3.4e4, 2.2e6", "PBEsol": "9.7e-5, 2.2e-1, 1.4e3, 1.8e5", "RPBE": "2.0e1, 3.7e3, 1.5e6, 4.1e7", "fastest_over_slowest": "2.0e5, 1.7e4, 1.1e3, 2.2e2"}, "descending by exchange": {"prefactor": "3.9e12, 3.9e12, 3.9e12, 3.8e12 (assumed to be that for hopping on the terrace, so these rates may be tenfold off or more)", "note": "The barrier is under 3 kT from 400 °C in RPBE. The motion is then no longer by separate hops, and the rate is only a scale.", "r²SCAN+rVV10": "5.1e7, 4.8e8, 6.3e9, 2.6e10", "PBEsol": "2.6e7, 2.8e8, 4.3e9, 2.0e10", "RPBE": "5.8e9, 2.1e10, 9.5e10, 2.2e11", "fastest_over_slowest": "2.2e2, 75, 22, 11"}}, "sites_and_saddles_in_r²SCAN+rVV10": {"terrace site": {"nearest_neighbours_A": "2 Ag at 2.61, 2 Ag at 2.63", "distance_beyond_the_edge's_row_A": -4.27, "height_over_the_edge's_row_A": 1.67, "most_displaced_atom_of_the_slab": "Ag, by 0.10 Å", "adatom's_Bader_charge_e": 0.35, "adatom's_Hirshfeld_moment_muB": 3.44, "cell's_moment_muB": 3.5, "change_in_the_work_function_eV": -0.12, "atoms_around_the_adatom_A": "Fe 0.00 0.00 0.00; Ag -1.47 -1.19 -1.80; Ag 1.47 1.68 -1.36; Ag 1.50 -1.23 -1.77; Ag -1.51 1.71 -1.32; Ag 0.00 0.57 -3.57"}, "saddle on the terrace": {"energy_over_the_terrace_site_eV": 0.591, "nearest_neighbours_A": "2 Ag at 2.54", "distance_beyond_the_edge's_row_A": -4.26, "height_over_the_edge's_row_A": 2.05, "most_displaced_atom_of_the_slab": "Ag, by 0.11 Å", "adatom's_Bader_charge_e": 0.29, "adatom's_Hirshfeld_moment_muB": 3.54, "cell's_moment_muB": 3.45, "change_in_the_work_function_eV": -0.17, "adatom's_rough_share_of_the_motion_along_the_path": 0.94, "atoms_around_the_adatom_A": "Fe 0.00 0.00 0.00; Ag 0.00 -1.19 -2.24; Ag 0.00 1.80 -1.79; Ag 2.86 1.69 -1.70; Ag -2.85 1.69 -1.71; Ag -2.85 -1.11 -2.13; Ag 2.85 -1.12 -2.14"}, "site at the brink": {"energy_over_the_terrace_site_eV": 0.073, "nearest_neighbours_A": "1 Ag at 2.60, 2 Ag at 2.62, 1 Ag at 2.64", "distance_beyond_the_edge's_row_A": -1.41, "height_over_the_edge's_row_A": 1.62, "most_displaced_atom_of_the_slab": "Ag, by 0.11 Å", "adatom's_Bader_charge_e": 0.35, "adatom's_Hirshfeld_moment_muB": 3.43, "cell's_moment_muB": 3.52, "change_in_the_work_function_eV": -0.13, "atoms_around_the_adatom_A": "Fe 0.00 0.00 0.00; Ag -1.47 -1.21 -1.77; Ag 1.52 -1.26 -1.73; Ag 1.46 1.68 -1.38; Ag -1.49 1.72 -1.35; Ag 0.00 0.58 -3.53"}, "saddle of the descent by a hop": {"energy_over_the_terrace_site_eV": 0.915, "nearest_neighbours_A": "2 Ag at 2.56", "distance_beyond_the_edge's_row_A": 0.66, "height_over_the_edge's_row_A": 1.97, "most_displaced_atom_of_the_slab": "Ag, by 0.05 Å", "adatom's_Bader_charge_e": 0.27, "adatom's_Hirshfeld_moment_muB": 3.64, "cell's_moment_muB": 3.69, "change_in_the_work_function_eV": -0.19, "adatom's_rough_share_of_the_motion_along_the_path": 0.97, "atoms_around_the_adatom_A": "Fe 0.00 0.00 0.00; Ag -1.50 -0.35 -2.05; Ag 1.49 -0.35 -2.05; Ag 0.00 1.50 -3.66; Ag -1.44 -3.18 -2.42; Ag 1.45 -3.18 -2.42"}, "saddle of the descent by exchange": {"energy_over_the_terrace_site_eV": 0.362, "nearest_neighbours_A": "1 Ag at 2.52, 1 Ag at 2.55, 1 Ag at 2.56, 1 Ag at 2.69, 1 Ag at 2.75", "distance_beyond_the_edge's_row_A": -1.06, "height_over_the_edge's_row_A": 0.85, "most_displaced_atom_of_the_slab": "Ag, by 1.20 Å, with its neighbours 1 Fe at 2.55, 1 Ag at 2.68, 1 Ag at 2.75, 1 Ag at 2.87 Å", "adatom's_Bader_charge_e": 0.41, "adatom's_Hirshfeld_moment_muB": 3.28, "cell's_moment_muB": 3.2, "change_in_the_work_function_eV": -0.02, "adatom's_rough_share_of_the_motion_along_the_path": 0.45, "atoms_around_the_adatom_A": "Fe 0.00 0.00 0.00; Ag -1.15 -1.98 -1.05; Ag -1.12 2.28 -0.24; Ag 2.08 1.36 -0.63; Ag 1.87 -1.65 -1.00; Ag 0.44 0.11 -2.71; Ag -2.35 0.10 -2.75; Ag 0.50 2.98 -2.35; Ag -3.76 1.25 -0.66"}, "site at the step's foot": {"energy_over_the_terrace_site_eV": -0.388, "nearest_neighbours_A": "1 Ag at 2.60, 1 Ag at 2.61, 2 Ag at 2.73, 1 Ag at 2.75", "distance_beyond_the_edge's_row_A": 2.79, "height_over_the_edge's_row_A": -0.23, "most_displaced_atom_of_the_slab": "Ag, by 0.10 Å", "adatom's_Bader_charge_e": 0.39, "adatom's_Hirshfeld_moment_muB": 3.38, "cell's_moment_muB": 3.39, "change_in_the_work_function_eV": -0.05, "atoms_around_the_adatom_A": "Fe 0.00 0.00 0.00; Ag 1.49 -0.98 -1.89; Ag -1.53 -0.97 -1.88; Ag 1.42 1.87 -1.40; Ag -0.02 -2.73 -0.18; Ag -1.46 1.86 -1.40; Ag -0.02 0.74 -3.68; Ag 2.86 -2.78 -0.19; Ag -2.90 -2.78 -0.19"}, "saddle along the step's foot": {"energy_over_the_terrace_site_eV": -0.013, "nearest_neighbours_A": "1 Ag at 2.50, 1 Ag at 2.74, 1 Ag at 2.76, 1 Ag at 2.78", "distance_beyond_the_edge's_row_A": 2.49, "height_over_the_edge's_row_A": 0.15, "most_displaced_atom_of_the_slab": "Ag, by 0.25 Å", "adatom's_Bader_charge_e": 0.36, "adatom's_Hirshfeld_moment_muB": 3.4, "cell's_moment_muB": 3.42, "change_in_the_work_function_eV": -0.08, "adatom's_rough_share_of_the_motion_along_the_path": 0.87, "atoms_around_the_adatom_A": "Fe 0.00 0.00 0.00; Ag -0.03 -0.66 -2.41; Ag -0.03 2.16 -1.69; Ag 1.40 -2.33 -0.49; Ag -1.44 -2.33 -0.49; Ag 2.85 -0.57 -2.16; Ag -2.91 -0.58 -2.16; Ag 2.84 2.23 -1.76; Ag -2.89 2.23 -1.76"}, "rearranged structure": {"energy_over_the_terrace_site_eV": -0.451, "nearest_neighbours_A": "1 Ag at 2.66, 1 Ag at 2.68, 1 Ag at 2.76, 1 Ag at 2.77, 1 Ag at 2.79, 1 Ag at 2.82, 1 Ag at 2.83, 1 Ag at 2.86", "distance_beyond_the_edge's_row_A": -0.04, "height_over_the_edge's_row_A": -0.2, "most_displaced_atom_of_the_slab": "Ag, by 2.89 Å, with its neighbours 2 Ag at 2.72, 1 Fe at 2.83, 2 Ag at 2.85 Å", "adatom's_Bader_charge_e": 0.41, "adatom's_Hirshfeld_moment_muB": 3.15, "cell's_moment_muB": 3.06, "change_in_the_work_function_eV": 0.0, "atoms_around_the_adatom_A": "Fe 0.00 0.00 0.00; Ag 1.43 -1.06 -1.97; Ag -1.48 -1.06 -1.97; Ag -0.03 -2.75 -0.17; Ag 1.46 1.82 -1.48; Ag -1.51 1.82 -1.49; Ag 2.81 0.04 0.22; Ag -0.04 2.77 0.58; Ag -2.85 0.04 0.22; Ag -0.03 0.71 -3.72; Ag 2.85 -2.80 -0.17; Ag -2.91 -2.80 -0.17"}}, "clean_surface": {"work_function_eV": {"r²SCAN+rVV10": 4.22, "PBEsol": 4.33, "RPBE": 3.98}}, "free_atom": {"moment_muB": {"r²SCAN+rVV10": 4.0, "PBEsol": 4.0, "RPBE": 4.0}}, "notes_on_the_results": {"doubts": ["The search met a structure in which the atom has gone beneath the surface, or displaced or reacted with its atoms, and which is 0.06 eV lower in r²SCAN+rVV10. So any barriers are those of a metastable adatom, and the barrier to that structure, which wasn't calculated, may be lower."]}, "run_times": ["r²SCAN+rVV10 relaxation of a bulk metal in the DFT code (1 atoms): 8 s on 8 vCPUs (AMD EPYC).", "r²SCAN+rVV10 relaxation of a clean slab (80 atoms): 482 s on 16 vCPUs (AMD EPYC).", "search for sites and paths on the learned potential PET-OMat-S v1.0.0 (81 atoms): 186 s on 8 vCPUs (AMD EPYC).", "r²SCAN+rVV10 single points that steer the search in the DFT code, 9 runs (81 atoms): 18 to 50 s each on one H100.", "search for sites and paths on the learned potential PET-OMat-S v1.0.0, corrected to the DFT points so far, 3 runs (81 atoms): 107 to 277 s each on 8 vCPUs (Intel Xeon).", "r²SCAN+rVV10 points that settle a minimum, and its search for lower states, in the DFT code, 4 runs (81 atoms): 53 to 63 s each on one H100.", "r²SCAN+rVV10 points that settle a saddle, and its search for lower states, in the DFT code, 4 runs (81 atoms): 52 to 103 s each on one H100.", "r²SCAN+rVV10 single point of a clean slab, with the search for lower states, in the DFT code (80 atoms): 968 s on 16 vCPUs (AMD EPYC).", "r²SCAN+rVV10 states of a free atom in the DFT code (1 atoms): 74 s on 8 vCPUs (AMD EPYC).", "r²SCAN+rVV10 single points for the adatom's vibrations in the DFT code, 6 runs (81 atoms): 82 to 128 s each on one H100.", "PBEsol relaxation of a bulk metal in the DFT code (1 atoms): 8 s on 8 vCPUs (AMD EPYC).", "PBEsol relaxation of a clean slab, 2 runs (80 atoms): 33 to 220 s each on 16 vCPUs (AMD EPYC).", "PBEsol single point of a clean slab, with the search for lower states, in the DFT code (80 atoms): 230 s on 16 vCPUs (AMD EPYC).", "PBEsol states of a free atom in the DFT code (1 atoms): 20 s on 8 vCPUs (AMD EPYC).", "PBEsol points that settle a minimum, and its search for lower states, in the DFT code, 3 runs (81 atoms): 32 to 58 s each on one H100.", "PBEsol points that settle a saddle, and its search for lower states, in the DFT code, 4 runs (81 atoms): 36 to 93 s each on one H100.", "RPBE relaxation of a bulk metal in the DFT code (1 atoms): 8 s on 8 vCPUs (AMD EPYC).", "RPBE relaxation of a clean slab, 2 runs (80 atoms): 33 to 305 s each on 16 vCPUs (AMD EPYC).", "RPBE single point of a clean slab, with the search for lower states, in the DFT code (80 atoms): 247 s on 16 vCPUs (AMD EPYC).", "RPBE states of a free atom in the DFT code (1 atoms): 76 s on 8 vCPUs (AMD EPYC).", "RPBE points that settle a minimum, and its search for lower states, in the DFT code, 3 runs (81 atoms): 38 to 42 s each on one H100.", "RPBE points that settle a saddle, and its search for lower states, in the DFT code, 4 runs (81 atoms): 43 to 64 s each on one H100."]}